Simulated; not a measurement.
{"formula": "La7TcCl12", "space_group": "R-3", "property": "magnetic ground state among collinear orders", "method": {"name": "r²SCAN+rVV10", "program": "dft", "known_error": "On insulators without a U in our tests, it told rightly whether a magnet has a net moment or is an antiferromagnet in 124 of 135, missed measured ordered moments by 0.4 μB on average, and gave an order to 9 of 22 that really have none. Its competing phases and elements may have used any of our builds. Put on one zero, their energies agreed within 0.13 meV per atom in nine of ten, but about one magnetic run in fifty ended in another state."}, "notes": ["The moments are spins alone, and a site's is that within a sphere whose radius is about 0.4 of its atom's shortest bond.", "A label such as La2 counts that element's sites, in the structure's order."], "caution": "Some of these results are doubtful; see the notes after them.", "values": {"magnetic_order": "antiferromagnetic", "kind_of_order_is_decided_in_this_method": true, "net_moment_μB_per_formula_unit": 0.0, "site_moments_μB": {"La2": [0.1, -0.1], "Tc": [0.13, -0.13]}, "list_of_orders": [{"order": "the ground state's order (spins opposed in all of the La2–Tc pairs at 2.80 Å, all of the La2–La2 pairs at 4.59 Å and all at 5.87 Å)", "energy_meV_per_magnetic_atom": -10.7}, {"order": "spins opposed in all of the La2–Tc pairs at 2.80 Å, 1/3 of the La2–La2 pairs at 4.59 Å and 1/3 at 5.87 Å", "energy_meV_per_magnetic_atom": -5.7}, {"order": "spins opposed in all of the La2–Tc pairs at 2.80 Å, 2/3 of the La2–La2 pairs at 4.59 Å and 2/3 at 5.87 Å", "energy_meV_per_magnetic_atom": -5.4}, {"order": "parallel spins", "energy_meV_per_magnetic_atom": 0}]}, "structure": {"cell": {"a": 15.025, "c": 9.96}, "sites": [["La", "3a", 0, 0, 0], ["La", "18f", 0.0336, 0.1666, 0.3379], ["Tc", "3b", 0, 0, 0.5], ["Cl", "18f", 0.0261, 0.5718, 0.1639], ["Cl", "18f", 0.0387, 0.1771, 0.8472]], "relaxed_in": "r²SCAN+rVV10", "starting_structure": "a calculated one from the Alexandria database"}, "ground_state": {"method": "r²SCAN+rVV10", "program": "dft", "energy_above_hull_meV_per_atom": 54}, "notes_on_the_results": {"notes": ["By their coarse meshes of k-points, the list's energies can be several meV off.", "Spins are opposed in all of the La2–Tc pairs at 2.80 Å and in none of the La2–La2 pairs at 3.97 Å. The pairs that Cl bridges at over 140° are La–Cl–La at 5.87 Å (170°), all opposed. Each spin is spread over several atoms or lies between them. The spin density's absolute value adds up to 2.58 μB per formula unit, and the moments within atomic spheres, without their signs, to 0.77. The state that counts as parallel spins has a net moment of 2.00 μB per formula unit, though part of that state's own spin density is opposed, so that its absolute value adds up to 2.81.", "This is the lowest state found from 12 collinear starts. The list's distances and energies, per magnetic atom, are from rougher runs with fewer k-points, on the structure relaxed from parallel spins. With the full k-points, and relaxed only where that promised a gain, this state lies 4.7 meV per magnetic atom below parallel spins. Relaxing this order promised next to no gain, so its structure is the one to which the parallel start relaxed. The list leaves out the starts that lost their opposed spins, or that were compared only on other k-points, and some higher states. On the structure relaxed from parallel spins, this order lies 4.7 meV per magnetic atom below them with the full k-points, and 4.1 below them with a finer mesh. The atoms that count as magnetic here are 6/7 of the La and all of the Tc.", "In r²SCAN+rVV10, a gap as narrow as this crystal's is often half the real one, or less."]}}